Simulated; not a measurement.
{"formula": "Au3Sn2", "space_group": "Fdd2", "property": "Bader charges", "method": {"name": "r²SCAN, with Bader's analysis of the density", "program": "our DFT code", "known_error": "In our tests on over 100 crystals, our DFT code's and VASP's mean charges of an element differed by 0.01 e in the median, and by about 0.3 e at most, in perchlorates, where our DFT code's match a calculation with all the electrons."}, "notes": ["Sites are numbered by element in the order of the structure's list, and are given only where an element's atoms differ by 0.05 e or more.", "A Bader charge is not an oxidation state: in a salt it's usually smaller, and in an alloy it also counts how the atoms share the space.", "Our own script averages the atoms' charges, and gives any maximum of the density on a bond between two like atoms of a non-metal or metalloid to those atoms.", "Electrons between the atoms, as in an electride, count as an atom's unless the density has a maximum there.", "The values leave out spin–orbit coupling."], "values": {"mean_charges_e": {"Au": -0.5, "Sn": 0.75}, "charges_of_unlike_sites_e": {"Au1": -0.62, "Au2": -0.44}, "mean_basin_volumes_Å3": {"Au": 21.8, "Sn": 20.1}}, "structure": {"cell": {"a": 8.602, "b": 14.182, "c": 6.933}, "sites": [["Au", "8a", 0, 0, 0], ["Au", "16b", 0.0247, 0.1005, 0.3868], ["Sn", "16b", 0.0625, 0.2079, 0.9268]], "relaxed_in": "r²SCAN", "starting_structure": "a calculated one from the Alexandria database"}, "ground_state": {"method": "r²SCAN", "program": "our DFT code", "energy_above_hull_meV_per_atom": 60, "magnetic_order": "none"}, "run_times": {"this_property": ["Our DFT code, r²SCAN single point with Bader charges (10 atoms, 432 k-points): 87 s on 4 vCPUs (Intel Xeon)."]}}